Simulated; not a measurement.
{"formula": "FeCO3", "space_group": "C2/c", "property": "quasiparticle band gap", "method": {"name": "G₀W₀ from HSE06, without phonons or spin–orbit coupling, but for the values that name the coupling", "program": "VASP 6.6.1", "known_error": "In our tests on 15 magnetic insulators of 3d metals, G₀W₀ from HSE06 was within 0.45 eV of the measured gap, mostly an optical one, in five of divalent manganese, and 0.8 to 1.8 eV too wide in the others, but in one more, which r²SCAN leaves nearly without a gap, it was 1.1 eV too narrow."}, "notes": ["The d orbitals of Fe are filled as in the ground state, but neither HSE06 nor G₀W₀ has a U.", "Excitations within a partly filled d shell can absorb light far below this gap.", "VASP gives the quasiparticle levels, in the ground state's magnetic order, and our own scripts extrapolate them in k-points and basis and interpolate them between k-points.", "Coordinates of k are in the reciprocal axes of the conventional cell.", "The remaining notes are on the crystal's structure and ground state.", "r²SCAN+U can choose the wrong magnetic order, or give one to a crystal that really has none.", "With a U, an order of the d orbitals can distort a crystal far more than it really does."], "caution": "Some of these results are doubtful; see the notes after them.", "values": {"band_gap_eV": 5.21, "gap_type": "direct, or nearly so", "valence_top_at": "zone-boundary point k = (0, 0, 0.5)", "conduction_bottom_at": "zone-boundary point k = (0, 0, 0.5)", "least_direct_gap_eV": 5.21, "numerical_error_eV": 0.14, "band_gap_with_spin_orbit_eV": 5.21, "band_gap_in_HSE06_eV": 3.75, "quasiparticle_weight_at_valence_top": 0.78, "quasiparticle_weight_at_conduction_bottom": 0.81}, "structure": {"cell": {"a": 8.058, "b": 4.747, "c": 5.788, "beta": 117.78}, "sites": [["Fe", "4c", 0.25, 0.25, 0], ["C", "4e", 0, 0.2476, 0.25], ["O", "4e", 0, 0.9765, 0.25], ["O", "8f", 0.1376, 0.3827, 0.2484]], "relaxed_in": "r²SCAN+U (U = 2.5 eV on Fe)", "starting_structure": "a measured one from the Crystallography Open Database"}, "ground_state": {"method": "r²SCAN+U", "program": "our DFT code", "energy_above_hull_meV_per_atom": 0, "band_gap_eV": 3.08, "magnetic_order": "antiferromagnetic"}, "notes_on_the_results": {"notes": ["Other k-points, in another valley or along a flat band, lie so near an edge in energy that whether the gap is direct is too close to tell.", "By their charge within the atoms' spheres, the states at the top are 85% Fe d, and those at the bottom 50% Fe d and 16% C p. In these runs HSE06's own gap is 3.75 eV, and these two states lie 3.79 eV apart in it. The electrons' permittivity ε∞, in the RPA on HSE06's orbitals, is 2.8 on the finest mesh. The quasiparticles' weights Z are 0.78 at the top and 0.81 at the bottom.", "Convergence: meshes of 8 and 12 k-points, with the screening and the empty bands cut off at 100 eV, put the two edge states 5.29 eV apart. Extrapolating the mesh changes that by 0.00 eV, and extrapolating the basis by −0.07 eV. These steps are numerical, and only their sum is G₀W₀'s gap. The basis's effect was found by G₀W₀ from r²SCAN+U on a coarse mesh, with cutoffs of up to 400 eV, and carried to these states by a fit on their orbitals. The gap's numerical error is about ±0.14 eV, mostly from the basis.", "With spin–orbit coupling and the spins along c, the gap is 5.21 eV. The shifts are those of like states in self-consistent r²SCAN+U, at the edges' k-points and others near them in energy. That run has a U of 4 eV, starts from the collinear filling of the d orbitals, and tries no other.", "The remaining notes are on the crystal's structure and ground state.", "The crystal's relaxation began in space group R-3c with 10 atoms in the primitive cell, and didn't keep that symmetry."]}, "run_times": {"this_property": ["Our DFT code, r²SCAN+U single point with band energies (10 atoms, 384 k-points, bands at 5 k-points, spin-polarised): 9 s on 16 vCPUs (AMD EPYC)."]}}